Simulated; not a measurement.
{"formula": "C11H7Br2N5O6", "space_group": "P-1", "property": "effective masses", "method": {"name": "r²SCAN+rVV10 without spin–orbit coupling or phonons, as the bare bands' conductivity masses, averaged over each edge's carriers at 300 K", "program": "The DFT code and BoltzTraP2 26.3.1"}, "notes": ["A carrier's mass is the harmonic mean over directions.", "The distance to the next band is the least at one k-point, among the states within 0.1 eV of the edge.", "Values are capped at 50 mₑ. A heavier mass is only rough, and the interpolation's noise can make it far too light.", "Coordinates of k are in the reciprocal axes of the conventional cell."], "caution": "The crystal's structure or ground state is in some doubt; see the notes after the results.", "values": {"electron_mass_mₑ": 9.0, "electron_masses_by_direction_mₑ": {"at 22° from [11−1]": 4.5, "at 6° from [1−11]": 11, "at 9° from [011]": "over 50"}, "electron_density_of_states_mass_mₑ": 8.5, "effective_density_of_conduction_states_at_300_K_per_cm3": 6.2e+20, "conduction_bottom_at": "zone-boundary point k = (0, 0, 0.5)", "distance_to_the_next_conduction_band_eV": 0.01, "hole_mass_mₑ": 4.6, "hole_masses_by_direction_mₑ": {"at 2° from a": 1.7, "at 6° from the normal to the ab plane": 22, "at 6° from b": "over 50"}, "hole_density_of_states_mass_mₑ": 6.0, "effective_density_of_valence_states_at_300_K_per_cm3": 3.7e+20, "valence_top_at": "zone-boundary point k = (0.5, 0, 0)", "distance_to_the_next_valence_band_eV": 0.0}, "structure": {"cell": {"a": 7.221, "b": 10.098, "c": 10.752, "alpha": 66.82, "beta": 84.31, "gamma": 91.72}, "sites": [["C", "2i", 0.0074, 0.0231, 0.1478], ["C", "2i", 0.0371, 0.8295, 0.9436], ["C", "2i", 0.0837, 0.7478, 0.6561], ["C", "2i", 0.0814, 0.7422, 0.318], ["C", "2i", 0.089, 0.2026, 0.6672], ["C", "2i", 0.13, 0.065, 0.7509], ["C", "2i", 0.1404, 0.6046, 0.7137], ["C", "2i", 0.1449, 0.4578, 0.1494], ["C", "2i", 0.1826, 0.9739, 0.1321], ["C", "2i", 0.1959, 0.3185, 0.214], ["C", "2i", 0.2142, 0.834, 0.2164], ["H", "2i", 0.0656, 0.3435, 0.9024], ["H", "2i", 0.1105, 0.6341, 0.3833], ["H", "2i", 0.2342, 0.5419, 0.0678], ["H", "2i", 0.2655, 0.0264, 0.7382], ["H", "2i", 0.2905, 0.0419, 0.0542], ["H", "2i", 0.3481, 0.4679, 0.729], ["H", "2i", 0.3993, 0.6389, 0.6055], ["O", "2i", 0.0999, 0.2405, 0.9601], ["O", "2i", 0.1841, 0.4054, 0.4722], ["O", "2i", 0.1874, 0.7819, 0.9288], ["O", "2i", 0.3878, 0.2512, 0.5551], ["O", "2i", 0.4113, 0.6517, 0.2448], ["O", "2i", 0.4733, 0.1265, 0.8624], ["N", "2i", 0.0215, 0.506, 0.8137], ["N", "2i", 0.0793, 0.2171, 0.3093], ["N", "2i", 0.2302, 0.2934, 0.5571], ["N", "2i", 0.3012, 0.5637, 0.6713], ["N", "2i", 0.3977, 0.7826, 0.1979], ["Br", "2i", 0.2512, 0.8982, 0.5254], ["Br", "2i", 0.4331, 0.266, 0.1653]], "relaxed_in": "r²SCAN+rVV10", "starting_structure": "a measured one from the Crystallography Open Database"}, "ground_state": {"method": "r²SCAN+rVV10", "program": "dft", "energy_above_hull_meV_per_atom": 434, "magnetic_order": "none"}, "notes_on_the_results": {"notes": ["Electrons, whose edge lies at the zone-boundary point k = (0, 0, 0.5): 4.48 mₑ at 22° from [11−1], 11.0 at 6° from [1−11] and 56 at 9° from [011], with a harmonic mean of 9.04. Their density-of-states mass, with all bands and valleys, is 8.48 mₑ. At the edge's own wavevector, the next band lies 0.13 eV higher. Among the states within 0.1 eV of the edge, that vertical distance falls to about 0.01 eV.", "Holes, whose edge lies at the zone-boundary point k = (0.5, 0, 0): 1.71 mₑ at 2° from a, 21.8 at 6° from the normal to the ab plane and 66 at 6° from b, with a harmonic mean of 4.65. Their density-of-states mass, with all bands and valleys, is 6.05 mₑ. At the edge's own wavevector, the next band lies 0.09 eV lower. Among the states within 0.1 eV of the edge, that vertical distance falls to zero.", "The remaining notes are on the crystal's structure and ground state.", "In our tests on crystals of molecules, so narrow a gap in r²SCAN+rVV10 was typically 25 to 40% narrower than HSE06's, which may itself be too narrow."], "on_the_method": {"known_error": "We have no test on crystals of molecules or on bands as narrow as its electrons' and holes', whose masses depend strongly on the functional, and whose real carriers often hop as small polarons."}}, "run_times": {"this_property": ["r²SCAN+rVV10 single point with band energies, 5 runs (62 atoms, 18 k-points): from 35 s (bands at 42 k-points) to 1.7 min (bands at 320 k-points) on 16 vCPUs (Intel Xeon), summing to 6.5 min.", "BoltzTraP2, band interpolation and Boltzmann transport (62 atoms, 6 bands, 563 irreducible k-points): 4 s on 4 vCPUs (AMD EPYC).", "Together these used 1.7 vCPU-hours."]}}